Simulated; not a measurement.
{"series": "Knocking atoms off bare Mo(110), then modified (added H: 24 in the cell, or 28.6 per nm²), along the normal", "what_changes": "the kicked atoms", "about": "These values are gathered from the members' own records, and the series may have further members that aren't given here. A pair of members is compared in the methods that have both. The methods disagree on it if two put it in opposite orders, each by more than any stated margin, and it's otherwise too close to tell if one is within that margin. Signs are counted likewise. A percentage is null where the mean size is within the margin. Agreement between methods doesn't show that they're right.", "quantities": [{"quantity": "the least kick that takes it off, in eV", "methods_and_checks": ["Molecular dynamics in r²SCAN in VASP, on few k-points, with each threshold found to within 3%. Where surfaces are compared, each has one site, chosen for its few bonds to the host, and beside a foreign atom if any is. It needn't be the easiest site. A group's atoms all get the same velocity, and the threshold for a recoil of just one of them could be quite different. A sample was searched again in other functionals. Three thresholds in r²SCAN were checked against electron-beam damage. A threshold's largest part is the energy to free an atom, which was checked by 24 elements' cohesive energies, without zero-point or spin–orbit terms. In r²SCAN those are a mean of 0.36 eV (6%) off, and the differences between elements 0.51 eV (25%), of which 94% have the right sign. The three thresholds meet the marks that were set beforehand, but those differences miss theirs, of 20%, so a comparison between elemental solids is rough."], "members": [{"member": "H from atom 74, with 1 bond to Mo", "r²SCAN": 2.76}, {"member": "MoH from atom 38, with 15 bonds to H and Mo", "note": "MoH leaves. It probably has to squeeze past another atom.", "r²SCAN": 10.7}, {"member": "MoH from atom 61, with 14 bonds to H and Mo", "note": "Mo leaves. It probably has to squeeze past another atom.", "r²SCAN": 8.16}, {"member": "MoH₂ from atom 72, with 11 bonds to H and Mo", "note": "MoH₄ leaves. Its own record lists doubts.", "r²SCAN": 6.47, "PBEsol": 6.81, "RPBE": 5.56}]}, {"quantity": "the frozen removal energy, in eV", "methods_and_checks": ["In VASP, on few k-points. The energy to take the kicked atoms far away with every atom frozen, theirs and the slab's, as single points on the r²SCAN structure. The slab and the free atoms are each neutral, and each the lowest that a few starting spins led to. The other methods start from r²SCAN's electronic states, and only rVV10 has long-range dispersion. Nothing relaxes, so it's more than a desorption energy. It can't be measured."], "members": [{"member": "H from atom 74, with 1 bond to Mo", "r²SCAN": 2.72, "r²SCAN+rVV10": 2.75, "PBEsol": 2.9, "RPBE": 2.57}, {"member": "MoH from atom 38, with 15 bonds to H and Mo", "r²SCAN": 8.73, "r²SCAN+rVV10": 9.15, "PBEsol": 10.39, "RPBE": 8.12}, {"member": "MoH from atom 61, with 14 bonds to H and Mo", "r²SCAN": 7.23, "r²SCAN+rVV10": 7.67, "PBEsol": 8.93, "RPBE": 6.57}, {"member": "MoH₂ from atom 72, with 11 bonds to H and Mo", "note": "Its own record lists doubts.", "r²SCAN": 7.22, "r²SCAN+rVV10": 7.58, "PBEsol": 8.44, "RPBE": 6.62}], "agreement": {"margin": 0.1, "all methods": {"on_each_member's_sign": {"agree": 4, "disagree": 0}, "on_each_pair's_order": {"agree": 5, "disagree": 0, "too_close_to_tell": 1}}, "r²SCAN+rVV10 against r²SCAN": {"on_each_member's_sign": {"agree": 4, "disagree": 0}, "on_each_pair's_order": {"agree": 5, "disagree": 0, "too_close_to_tell": 1}, "mean_difference": 0.312, "mean_absolute_difference_as_percent_of_the_mean_size": 4.8, "mean_absolute_difference_in_changes_between_members_as_percent_of_their_mean_size": 7.2}, "PBEsol against r²SCAN": {"on_each_member's_sign": {"agree": 4, "disagree": 0}, "on_each_pair's_order": {"agree": 5, "disagree": 0, "too_close_to_tell": 1}, "mean_difference": 1.19, "mean_absolute_difference_as_percent_of_the_mean_size": 18.4, "mean_absolute_difference_in_changes_between_members_as_percent_of_their_mean_size": 27.7}, "RPBE against r²SCAN": {"on_each_member's_sign": {"agree": 4, "disagree": 0}, "on_each_pair's_order": {"agree": 5, "disagree": 0, "too_close_to_tell": 1}, "mean_difference": -0.505, "mean_absolute_difference_as_percent_of_the_mean_size": 7.8, "mean_absolute_difference_in_changes_between_members_as_percent_of_their_mean_size": 8.5}}}]}